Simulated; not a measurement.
{"series": "Capture at the (0/-1) level of C on an anion's site, in several hosts", "what_changes": "the host", "about": "These values are gathered from the members' own records, and the series may have further members that aren't given here. A pair of members is compared in the methods that have both. The methods disagree on it if two put it in opposite orders, each by more than any stated margin, and it's otherwise too close to tell if one is within that margin. Signs are counted likewise. A percentage is null where the mean size is within the margin. Agreement between methods doesn't show that they're right.", "quantities": [{"quantity": "the level above the valence band, in eV", "methods_and_checks": ["DFT, in supercells of 120 to 224 sites, with the screened hybrid HSE06, r²SCAN with 1/ε∞ of exact exchange (DD-r²SCAN), the middle-range hybrid HISS and plain r²SCAN. Each has its own band edges and its own curves, along the line between the two charges' minima. A small v is a vacancy. HSE06's levels passed their lab check, missing 55 measured ones, mostly in Si, Ge and GaN, by 0.13 eV on average (10% of the gap), while HISS's and r²SCAN's failed it. HSE06's differences within a host missed by 0.14 eV, nearly their own mean size, its only three in oxides were about 0.4 eV too shallow, and no gate oxide or silicon nitride was checked."], "members": [{"member": "C_S in bulk 2H-MoS₂", "r²SCAN": 0.38}, {"member": "C_S in bulk 2H-WS₂", "HSE06": 0.51, "DD-r²SCAN": 0.49, "HISS": 0.44}, {"member": "C_O in wurtzite ZnO", "note": "It's outside the gap in r²SCAN.", "HSE06": 2.2, "DD-r²SCAN": 2.7, "HISS": 2.82, "r²SCAN": 1.3}, {"member": "C_O in rutile SnO₂", "note": "0 is never the stable charge. Its own record has further notes.", "HSE06": 2.1, "DD-r²SCAN": 2.58, "HISS": 2.76, "r²SCAN": 1.2}, {"member": "C_O in β-Ga₂O₃", "note": "Its own record has further notes.", "HSE06": 3.69, "DD-r²SCAN": 4.17, "HISS": 4.26, "r²SCAN": 2.59}, {"member": "C_O in hexagonal La₂O₃", "note": "Its own record has further notes.", "HSE06": 3.0, "DD-r²SCAN": 3.56, "HISS": 3.7, "r²SCAN": 2.3}, {"member": "C_N in bulk hexagonal BN", "HSE06": 2.43, "DD-r²SCAN": 3.11, "HISS": 2.97}, {"member": "C_N in wurtzite AlN", "note": "Its own record has further notes.", "HSE06": 1.67, "DD-r²SCAN": 2.23, "HISS": 2.16, "r²SCAN": 1.21}, {"member": "C_O in Hf₀.₅Zr₀.₅O₂ in hafnia's polar orthorhombic form, with Hf and Zr in alternate (001) planes", "note": "0 is never the stable charge. -1 is never the stable charge. Its own record has further notes.", "HSE06": 3.19, "DD-r²SCAN": 3.34, "HISS": 3.7, "r²SCAN": 2.16}, {"member": "C_O in monoclinic HfO₂", "note": "It lies on site 1 of O's 2 kinds (4 Hf at a mean 2.20 Å in the crystal). 0 is never the stable charge. -1 is never the stable charge. Its own record has further notes.", "HSE06": 2.88, "DD-r²SCAN": 3.14, "HISS": 3.4, "r²SCAN": 1.91}, {"member": "C_N in cubic BN", "DD-r²SCAN": 1.39, "HISS": 1.35}, {"member": "C_O in polar orthorhombic HfO₂", "note": "It lies on site 1 of O's 2 kinds (3 Hf at a mean 2.10 Å in the crystal). Its own record has further notes.", "HSE06": 3.13, "DD-r²SCAN": 3.35, "HISS": 3.64, "r²SCAN": 2.15}, {"member": "C_O in rock-salt MgO", "note": "Its own record has further notes.", "HSE06": 3.73, "DD-r²SCAN": 4.95, "HISS": 4.47, "r²SCAN": 3.03}, {"member": "C_N in orthorhombic Si₂N₂O", "HSE06": 2.66, "DD-r²SCAN": 3.65, "HISS": 3.27, "r²SCAN": 2.06}, {"member": "C_O in α-quartz SiO₂", "note": "Its own record has further notes.", "HSE06": 5.11, "DD-r²SCAN": 7.03, "HISS": 5.97, "r²SCAN": 4.22}, {"member": "C_O in α-Al₂O₃", "HSE06": 3.74, "DD-r²SCAN": 4.88, "HISS": 4.42, "r²SCAN": 3.01}]}, {"quantity": "the mean of the two charges' relaxation energies, in eV", "methods_and_checks": ["DFT, in supercells of 120 to 224 sites, with the screened hybrid HSE06, r²SCAN with 1/ε∞ of exact exchange (DD-r²SCAN), the middle-range hybrid HISS and plain r²SCAN. Each has its own band edges and its own curves, along the line between the two charges' minima. A small v is a vacancy. These missed their lab check: 20 in HSE06, mostly in GaN, were too large by 0.17 eV on average (53% of their mean), as an offset and not a factor, though changes within a host were good to 28%."], "members": [{"member": "C_S in bulk 2H-MoS₂", "HSE06": 0.17, "DD-r²SCAN": 0.12, "HISS": 0.33, "r²SCAN": 0.09}, {"member": "C_S in bulk 2H-WS₂", "DD-r²SCAN": 0.08, "HISS": 0.12, "r²SCAN": 0.06}, {"member": "C_O in wurtzite ZnO", "HSE06": 0.72, "DD-r²SCAN": 0.77}, {"member": "C_O in rutile SnO₂", "note": "0 is never the stable charge. Its own record has further notes.", "DD-r²SCAN": 0.86, "HISS": 0.91, "r²SCAN": 0.73}, {"member": "C_O in β-Ga₂O₃", "note": "Its own record has further notes. HSE06's, DD-r²SCAN's, HISS's and r²SCAN's rest on an extended curve.", "HSE06": 2.2}, {"member": "C_O in hexagonal La₂O₃", "note": "Its own record has further notes.", "DD-r²SCAN": 0.76, "r²SCAN": 0.7}, {"member": "C_N in bulk hexagonal BN", "DD-r²SCAN": 0.45, "r²SCAN": 0.39}, {"member": "C_N in wurtzite AlN", "note": "Its own record has further notes.", "HISS": 0.88, "r²SCAN": 0.73}, {"member": "C_O in Hf₀.₅Zr₀.₅O₂ in hafnia's polar orthorhombic form, with Hf and Zr in alternate (001) planes", "note": "0 is never the stable charge. -1 is never the stable charge. Its own record has further notes. HSE06's, DD-r²SCAN's, HISS's and r²SCAN's rest on an extended curve.", "HSE06": 2.26, "DD-r²SCAN": 2.36, "HISS": 2.44, "r²SCAN": 2.11}, {"member": "C_O in monoclinic HfO₂", "note": "It lies on site 1 of O's 2 kinds (4 Hf at a mean 2.20 Å in the crystal). 0 is never the stable charge. -1 is never the stable charge. Its own record has further notes. HSE06's, DD-r²SCAN's, HISS's and r²SCAN's rest on an extended curve.", "HSE06": 2.72, "DD-r²SCAN": 2.83, "HISS": 2.9, "r²SCAN": 2.49}, {"member": "C_N in cubic BN", "note": "HSE06's, DD-r²SCAN's and r²SCAN's rest on an extended curve.", "HSE06": 0.77, "DD-r²SCAN": 0.9, "HISS": 0.99, "r²SCAN": 0.55}, {"member": "C_O in polar orthorhombic HfO₂", "note": "It lies on site 1 of O's 2 kinds (3 Hf at a mean 2.10 Å in the crystal). Its own record has further notes. HSE06's and r²SCAN's rest on an extended curve.", "HSE06": 2.35, "HISS": 2.41, "r²SCAN": 2.18}, {"member": "C_O in rock-salt MgO", "note": "Its own record has further notes. DD-r²SCAN's rests on an extended curve.", "HSE06": 1.2, "DD-r²SCAN": 1.27, "HISS": 1.28, "r²SCAN": 1.16}, {"member": "C_N in orthorhombic Si₂N₂O", "DD-r²SCAN": 1.01, "HISS": 1.02, "r²SCAN": 0.93}, {"member": "C_O in α-quartz SiO₂", "note": "Its own record has further notes.", "r²SCAN": 1.27}, {"member": "C_O in α-Al₂O₃", "HSE06": 1.43, "DD-r²SCAN": 1.53, "HISS": 1.54, "r²SCAN": 1.38}]}, {"quantity": "the classical barrier to capturing an electron, in eV, where the level is in the gap and the curves give one under 2.5", "methods_and_checks": ["DFT, in supercells of 120 to 224 sites, with the screened hybrid HSE06, r²SCAN with 1/ε∞ of exact exchange (DD-r²SCAN), the middle-range hybrid HISS and plain r²SCAN. Each has its own band edges and its own curves, along the line between the two charges' minima. A small v is a vacancy. These missed their lab check: half of 16 in HSE06 were 0.12 to 2.3 eV where the measured activation energy is under 0.09, so a high one doesn't show that the real capture is slow."], "members": [{"member": "C_S in bulk 2H-MoS₂", "note": "DD-r²SCAN's, HISS's and r²SCAN's rest on an extended curve.", "HISS": 0.01}, {"member": "C_S in bulk 2H-WS₂", "note": "HSE06's, DD-r²SCAN's, HISS's and r²SCAN's rest on an extended curve."}, {"member": "C_O in wurtzite ZnO", "HSE06": 0.05, "DD-r²SCAN": 0.0, "HISS": 0.01}, {"member": "C_O in rutile SnO₂", "note": "0 is never the stable charge. Its own record has further notes.", "HSE06": 0.0, "DD-r²SCAN": 0.09, "HISS": 0.04, "r²SCAN": 0.01}, {"member": "C_O in β-Ga₂O₃", "note": "Its own record has further notes. DD-r²SCAN's and r²SCAN's rest on an extended curve."}, {"member": "C_O in hexagonal La₂O₃", "note": "Its own record has further notes."}, {"member": "C_N in bulk hexagonal BN", "note": "HSE06's is over 2.5."}, {"member": "C_N in wurtzite AlN", "note": "Its own record has further notes. HSE06's is over 2.5."}, {"member": "C_O in Hf₀.₅Zr₀.₅O₂ in hafnia's polar orthorhombic form, with Hf and Zr in alternate (001) planes", "note": "0 is never the stable charge. -1 is never the stable charge. Its own record has further notes. HSE06's, DD-r²SCAN's, HISS's and r²SCAN's rest on an extended curve.", "HSE06": 0.08, "DD-r²SCAN": 0.02, "HISS": 0.08}, {"member": "C_O in monoclinic HfO₂", "note": "It lies on site 1 of O's 2 kinds (4 Hf at a mean 2.20 Å in the crystal). 0 is never the stable charge. -1 is never the stable charge. Its own record has further notes. HSE06's, DD-r²SCAN's, HISS's and r²SCAN's rest on an extended curve.", "HSE06": 0.05, "DD-r²SCAN": 0.0, "HISS": 0.03, "r²SCAN": 0.05}, {"member": "C_N in cubic BN", "note": "HSE06's is over 2.5."}, {"member": "C_O in polar orthorhombic HfO₂", "note": "It lies on site 1 of O's 2 kinds (3 Hf at a mean 2.10 Å in the crystal). Its own record has further notes. HSE06's, DD-r²SCAN's, HISS's and r²SCAN's rest on an extended curve.", "HSE06": 0.03, "DD-r²SCAN": 0.0, "HISS": 0.03, "r²SCAN": 0.03}, {"member": "C_O in rock-salt MgO", "note": "Its own record has further notes. HSE06's, DD-r²SCAN's, HISS's and r²SCAN's rest on an extended curve."}, {"member": "C_N in orthorhombic Si₂N₂O"}, {"member": "C_O in α-quartz SiO₂", "note": "Its own record has further notes. HSE06's, DD-r²SCAN's, HISS's and r²SCAN's rest on an extended curve."}, {"member": "C_O in α-Al₂O₃"}]}, {"quantity": "the classical barrier to capturing a hole, in eV, where the level is in the gap and the curves give one under 2.5", "methods_and_checks": ["DFT, in supercells of 120 to 224 sites, with the screened hybrid HSE06, r²SCAN with 1/ε∞ of exact exchange (DD-r²SCAN), the middle-range hybrid HISS and plain r²SCAN. Each has its own band edges and its own curves, along the line between the two charges' minima. A small v is a vacancy. These missed their lab check: half of 16 in HSE06 were 0.12 to 2.3 eV where the measured activation energy is under 0.09, so a high one doesn't show that the real capture is slow."], "members": [{"member": "C_S in bulk 2H-MoS₂", "note": "DD-r²SCAN's rests on an extended curve."}, {"member": "C_S in bulk 2H-WS₂", "note": "HSE06's and DD-r²SCAN's rest on an extended curve."}, {"member": "C_O in wurtzite ZnO", "note": "HSE06's, DD-r²SCAN's and HISS's rest on an extended curve."}, {"member": "C_O in rutile SnO₂", "note": "0 is never the stable charge. Its own record has further notes.", "r²SCAN": 0.09}, {"member": "C_O in β-Ga₂O₃", "note": "Its own record has further notes. HSE06's is not found, as the level stops moving."}, {"member": "C_O in hexagonal La₂O₃", "note": "Its own record has further notes. HSE06's and r²SCAN's rest on an extended curve."}, {"member": "C_N in bulk hexagonal BN", "note": "HSE06's is over 2.5. r²SCAN's rests on an extended curve."}, {"member": "C_N in wurtzite AlN", "note": "Its own record has further notes. HSE06's, DD-r²SCAN's, HISS's and r²SCAN's rest on an extended curve."}, {"member": "C_O in Hf₀.₅Zr₀.₅O₂ in hafnia's polar orthorhombic form, with Hf and Zr in alternate (001) planes", "note": "0 is never the stable charge. -1 is never the stable charge. Its own record has further notes. HSE06's is not found, as the level stops moving."}, {"member": "C_O in monoclinic HfO₂", "note": "It lies on site 1 of O's 2 kinds (4 Hf at a mean 2.20 Å in the crystal). 0 is never the stable charge. -1 is never the stable charge. Its own record has further notes. HSE06's is not found, as the level stops moving. r²SCAN's rests on an extended curve.", "r²SCAN": 0.01}, {"member": "C_N in cubic BN", "note": "HSE06's, DD-r²SCAN's, HISS's and r²SCAN's rest on an extended curve.", "HSE06": 0.07, "r²SCAN": 0.01}, {"member": "C_O in polar orthorhombic HfO₂", "note": "It lies on site 1 of O's 2 kinds (3 Hf at a mean 2.10 Å in the crystal). Its own record has further notes. HSE06's is not found, as the level stops moving."}, {"member": "C_O in rock-salt MgO", "note": "Its own record has further notes. HSE06's, HISS's and r²SCAN's rest on an extended curve."}, {"member": "C_N in orthorhombic Si₂N₂O", "note": "r²SCAN's rests on an extended curve."}, {"member": "C_O in α-quartz SiO₂", "note": "Its own record has further notes. HSE06's is over 2.5."}, {"member": "C_O in α-Al₂O₃", "note": "HSE06's, DD-r²SCAN's and HISS's rest on an extended curve."}]}]}